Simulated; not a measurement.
{"formula": "SrMgIrGe2", "space_group": "I-4m2", "property": "plasma frequency and Fermi velocity", "method": {"name": "r²SCAN", "program": "The DFT code and BoltzTraP2 26.3.1", "known_error": "In our tests on 28 metals, its plasma frequencies missed the measured ones by 13% in the median and were mostly too high, most of all in the magnets Fe and FeSn, at 1.7 and 2.6 times the measured."}, "notes": ["BoltzTraP2 interpolated the bands from 187 irreducible k-points. The sums over the Fermi surface are at 300 K, without spin–orbit coupling. The plasma frequency is Drude's, unscreened. All electrons are taken to have one mean free path λ, which isn't calculated. Correlations that make electrons heavier are left out."], "values": {"plasma_frequency_eV": 3.74, "rms_fermi_velocity_1e5_m_per_s": 4.15, "resistivity_times_mean_free_path_1e-16_ohm_m2": 16.0, "lowest_plasma_frequency_eV": 3.56, "highest_plasma_frequency_eV": 3.83, "resistivity_times_mean_free_path_along_best_axis_1e-16_ohm_m2": 14.2, "resistivity_times_mean_free_path_along_worst_axis_1e-16_ohm_m2": 21.2}, "structure": {"cell": {"a": 4.23, "c": 11.281}, "sites": [["Sr", "2a", 0, 0, 0], ["Mg", "2c", 0, 0.5, 0.25], ["Ir", "2d", 0, 0.5, 0.75], ["Ge", "4e", 0, 0, 0.3804]], "relaxed_in": "r²SCAN", "starting_structure": "a calculated one from the Open Quantum Materials Database"}, "ground_state": {"method": "r²SCAN", "program": "dft", "energy_above_hull_meV_per_atom": 103, "magnetic_order": "none"}, "notes_on_the_results": {"notes": ["The plasma frequency is 3.83 eV in the ab plane and 3.56 along c, with a root mean square of 3.74. On their own k-mesh, these sums have 0.63 states per eV and atom at the Fermi level.", "The resistivity times λ is 14.2 × 10⁻¹⁶ Ω m² in the ab plane and 21.2 along c, with a harmonic mean of 16.0."]}, "run_times": {"this_property": ["r²SCAN single point with band energies, 3 runs (5 atoms, 512 k-points): from 10 s (bands at 187 k-points) to 24 s (bands at 87 k-points) on 4 vCPUs, summing to 51 s.", "BoltzTraP2, band interpolation and Boltzmann transport, 2 runs (5 atoms, 4 bands): 5 s (87 irreducible k-points) and 6 s (187 irreducible k-points) on 4 vCPUs (Intel Xeon).", "Together these used 4.1 vCPU-minutes."]}}